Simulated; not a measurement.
{"formula": "Ti3MnRh2Ga3", "space_group": "P-62m", "property": "magnetic ground state among collinear orders", "method": {"name": "r²SCAN", "program": "dft", "known_error": "On metals of V to Ni other than oxides and halides in our tests, it told rightly whether a magnet has a net moment or is an antiferromagnet in 82 of 96, made strong magnets' net moments 14% too large on average, and gave moments to 13 of 22 that have no magnetic order. Its competing phases and elements may have used any of our builds. Put on one zero, their energies agreed within 0.13 meV per atom in nine of ten, but about one magnetic run in fifty ended in another state."}, "structure": {"cell": {"a": 7.11, "c": 2.959}, "sites": [["Ti", "3f", 0.2718, 0, 0], ["Mn", "1b", 0, 0, 0.5], ["Rh", "2c", "1/3", "2/3", 0], ["Ga", "3g", 0.627, 0, 0.5]], "relaxed_in": "r²SCAN", "starting_structure": "a calculated one from the Alexandria database"}, "values": {"magnetic_order": "none", "kind_of_order_is_decided_in_this_method": true, "net_moment_μB_per_formula_unit": 0.0}, "ground_state": {"method": "r²SCAN", "program": "dft", "energy_above_hull_meV_per_atom": 69}, "notes_on_the_results": {"notes": ["No lower state came from starting with parallel or opposed spins."]}}